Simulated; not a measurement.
{"step": "Ru(PhEt)(chd)* + O* → Ru(PhEt)* + cyclo[CH(O)CH2CH2CHCHCH]*", "covered_by": "O*, 8 in the cell, or 5.0 a nm²", "abbreviations": {"PhEt": "ethylbenzene, C8H10", "chd": "1,3-cyclohexadiene, C6H8"}, "face": "Ru(0001)", "about": "Part of a network of reactions for the thermal atomic layer deposition of Ru on itself. The slab was cut from the crystal at rev-vdW-DF2's lattice (a = 2.711, c = 4.276 Å), and is 6.4 Å thick, with its lowest 50% of atoms held. In rev-vdW-DF2's tests of this slab with Cl, CO and an adatom, a finer k-mesh than the energies' moved an energy of adsorption by up to 0.01 eV (0.5%), a wider cell (where the site was the same) by 0.01 eV (0.6%), and more held layers by 0.07 eV (3.3%), where the percentages are of those energies' mean size.", "method": "Plane-wave PAW DFT in our DFT code. rev-vdW-DF2 made the structures and vibrations, from starts that learned potentials proposed, and r²SCAN+rVV10, optB88-vdW and RPBE are single points on those structures. optB88-vdW is close kin to rev-vdW-DF2, so their agreement shows little. RPBE has no dispersion, so it binds large fragments too weakly, to the slab and to each other. A star marks what is adsorbed. Energies are electronic, with no zero-point energy unless they say so. PET-MAD ran with D3 dispersion. The slab is Ru100, with its lowest 50 atoms held, in a cell of 1.59 nm² by 27.5 Å, with a dipole correction. Its k-mesh is 2×2 shifted for structures and 3×3 shifted for energies, which are extrapolated from a Gaussian smearing of 0.2 eV. Each energy had a search for lower electronic states. rev-vdW-DF2's also tested for a magnet, and the other methods have spin only where it found one. In a bond or a structure the slab's atoms are marked (s) and the layer's (l), and z is from the slab's highest atom under the layer alone. Atoms count as bonded within 1.22 times the sum of their covalent radii plus 0.1 Å, and hollows of different stacking aren't told apart. Wavenumbers are with the slab held still, so by the reduced mass the stretch of a bond to one of its atoms is too low, by up to about half where that atom is much the lighter. The layer is held still too, so the stretch of a heavy atom's bond to one of its light atoms can be several times too low. The layer's copies are spectators, and whatever the equation names is added to them. Every structure has that same count, which stay whole on the slab but are arranged anew, and its energy is taken against the layer alone, as its own search arranged it, which needn't be the lowest way. What is added can squeeze the spectators into the rest of a small cell, which can cost more than on a wide face at this coverage. Only a metal atom that is added, bare or in a complex, may bond to spectators, and not if one of its ligands is their like. Any other bond to one counts as another species, and so as another step. Whether such a layer would form, or last at a process's temperature, isn't tested here. Each reactant and product is at its lowest found, in a cell of its own with the whole layer. But Ru(PhEt)(chd)* was sought by landing the free molecule, so a lower form may lie behind a barrier. A path may pass through such a form, and the values still count from the given one.", "the_layer_alone_in_rev-vdW-DF2": {"copies_by_their_bonds": {"O to 3 Ru": 8}}, "search": "The learned potential PET-MAD began 64 scans, and refined the lowest. DFT tried 1 of its lowest paths, and a lower one may exist. Moves between sites, of the spectators too, are taken to be faster than the step.", "known_errors": ["Against 15 barriers of small molecules on Ru, Rh, Ir and NiAl, derived from measurements (three are those of functionals that match molecular beams, one of them RPBE), the mean absolute error was 0.41 eV (46% of the mean size) in rev-vdW-DF2, 0.50 (55%) in r²SCAN+rVV10, 0.35 (39%) in optB88-vdW and 0.16 (18%) in RPBE. On average rev-vdW-DF2 put the 7 from the gas 0.56 eV (77%) too low, the 5 splittings on the surface 0.29 eV (31%) too low and the 3 recombinations 0.28 eV (22%) too high. In rev-vdW-DF2, 29 differences between them of over 0.2 eV (0.87 on average) were 58% off, and 86% had the right sign. So rev-vdW-DF2 missed our pass mark (0.2 eV and 25%, with differences under 50% off and 85% right in sign). RPBE met it. Trends between faces are barely tested. No measured case had a halogen, a precursor or a large ligand, or was on Mo or a silicide.", "In all 26 whole reactions that were checked against tabulated enthalpies (of metal halides, carbonyls and RuO₄), all four methods put the way from the gaseous precursor to the film too far uphill, by a mean 1.6 to 1.9 eV a molecule (47% to 57% of the mean size). Their spread doesn't show this error, and how it's shared among the steps is unknown.", "That check is of clean faces. Among spectators only two values were checked, water's binding among O on Ru and CO's barrier to burning among O on Rh (with 0.44 of a layer, against the measured 0.5), and the mean absolute error was 0.18 eV (20% of the mean size) in rev-vdW-DF2, 0.33 (37%) in r²SCAN+rVV10, 0.18 (21%) in optB88-vdW and 0.27 (30%) in RPBE. These are too few for a pass.", "A lower arrangement may exist. A fragment that is no step's reactant has seldom had such a start.", "It found one for 1 of the 2 that had none.", "In 14 random cases with no spin in the narrower cells, VASP's r²SCAN+rVV10 gave the saddles' heights over their two ends within 0.008 eV of this program's on average (1.0% of their mean size), and 0.04 eV at worst."], "outcome": "On the lowest proposed path DFT couldn't converge this step's saddle, so the barrier is only an estimate, which may be too high or too low. The top is no stationary point: DFT relaxed it with its reacting coordinates held where PET-MAD's path was highest, and with springs on any other bond within the adsorbate that was about to part. Its distances from the slab were held too, as a first relaxation slid away from that point or was otherwise unsound. ", "in_rev-vdW-DF2": {"apart": {"Ru(PhEt)(chd)*": "C to 1 Ru (×3)", "O*": "O to 3 Ru"}, "at_the_top": {"bonds_to_the_slab_Å": {"Ru1–Ru(s)": [2.8, 2.82, 2.89], "C20–Ru(s)": [2.02, 2.43], "C22–Ru(s)": [2.31, 2.32], "H23–Ru(s)": [1.77], "C32–Ru(s)": [2.24], "O34–Ru(s)": [1.98, 2.0, 2.06]}, "own_bonds_Å": {"C2–C6": 1.53, "C6–C9": 1.51, "C9–C10": 1.41, "C10–C12": 1.39, "Ru1–C14": 2.29, "C12–C14": 1.42, "Ru1–C16": 2.15, "C14–C16": 1.43, "Ru1–C18": 2.37, "C9–C18": 1.42, "C16–C18": 1.42, "Ru1–C20": 2.02, "Ru1–H21": 1.58, "C20–H21": 1.3, "Ru1–C22": 2.34, "C20–C22": 1.5, "C22–H23": 1.25, "C22–C24": 1.4, "C24–C26": 1.49, "C26–C29": 1.54, "C20–C32": 1.49, "C29–C32": 1.54}, "bader_charge_e": -0.65, "bader_charges_e": {"Ru1": 0.42, "C2": 0.03, "C6": 0.05, "C9": -0.02, "C10": -0.01, "C12": -0.03, "C14": -0.09, "C16": -0.09, "C18": -0.1, "C20": -0.27, "C22": -0.27, "C24": 0.0, "C26": 0.04, "C29": 0.04, "C32": -0.12, "O34": -0.83}, "work_function_eV": {"the_layer_alone": 5.69, "with_it": 4.3}, "wavenumbers_cm-1": "419i 44i 23i 27 45 56 73 75 87 94 99 108 138 178 192 204 234 238 262 282 346 350 368 388 395 418 452 480 501 513 534 561 569 597 636 658 725 736 742 780 790 833 852 863 875 906 915 918 938 960 978 989 991 1022 1049 1058 1074 1103 1123 1141 1158 1172 1200 1213 1228 1251 1258 1282 1296 1311 1320 1331 1363 1373 1399 1411 1412 1423 1428 1441 1445 1459 1491 1528 1638 2121 2813 2902 2940 2941 2947 2953 2954 2992 3013 3023 3063 3066 3080 3080 3098 3128", "to_the_nearest_spectators_Å": ["H7–O(l) 2.39", "H30–O(l) 2.40", "O34–O(l) 2.75"]}}, "notes": ["Some of the clean face's values are from a cell of another width.", "The clean face's top is no saddle.", "The two faces' tops are bound in unlike ways, so their difference includes a change of path."], "run_times": ["a search for a fragment's layers with the learned potential PET-MAD (137 atoms): 3,325 s on 16 vCPUs (AMD EPYC).", "anneals by molecular dynamics, and relaxations with a learned potential, and not DFT (108 atoms): 91 s on one shared H100.", "relaxations with a learned potential, and not DFT (108 atoms): 1 s on one shared H100.", "rev-vdW-DF2 relaxation of a slab in our DFT code, 4 runs (108 atoms): 76 to 169 s each on 16 vCPUs (AMD EPYC).", "rev-vdW-DF2 single point on a slab in our DFT code, with a search for lower electronic states, 3 runs (108 atoms): 48 to 780 s each on 16 vCPUs (AMD EPYC).", "a search for a fragment's poses with the learned potential PET-MAD (133 atoms): 677 s on 16 vCPUs (AMD EPYC).", "a search for a step's saddles with the learned potential PET-MAD, 2 runs (134 to 142 atoms): 6,317 to 8,764 s each on 16 vCPUs (AMD EPYC, Intel Xeon).", "a search for a fragment's poses among spectators with the learned potential PET-MAD (141 atoms): 672 s on 16 vCPUs (Intel Xeon).", "rev-vdW-DF2 search for a saddle and its ends in our DFT code, with the learned potential PET-MAD choosing the steps (142 atoms): 27,167 s on 16 vCPUs (Intel Xeon).", "r²SCAN+rVV10 single point on a slab in our DFT code, with a search for lower electronic states, 2 runs (108 to 142 atoms): 284 to 443 s each on 16 vCPUs (AMD EPYC).", "optB88-vdW single point on a slab in our DFT code, with a search for lower electronic states, 2 runs (108 to 142 atoms): 93 to 199 s each on 16 vCPUs (AMD EPYC).", "RPBE single point on a slab in our DFT code, with a search for lower electronic states, 2 runs (108 to 142 atoms): 75 to 135 s each on 16 vCPUs (AMD EPYC).", "rev-vdW-DF2 relaxation of a held top in our DFT code, with the learned potential PET-MAD choosing the steps (142 atoms): 1,250 s on 16 vCPUs (Intel Xeon).", "a run of our DFT code that needed more memory (142 atoms): 538 s on 16 vCPUs (Intel Xeon).", "rev-vdW-DF2 single point on a slab in our DFT code, with a search for lower electronic states (142 atoms): 800 s on 32 vCPUs (AMD EPYC).", "rev-vdW-DF2 force constants of an adsorbate by finite differences in our DFT code, 6 runs (142 atoms): 1,135 to 4,076 s each on 16 vCPUs (AMD EPYC, Intel Xeon)."]}